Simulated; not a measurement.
{"formula": "Ag2MgF4", "space_group": "Cmmm", "property": "electric field gradients and quadrupole couplings", "method": {"name": "r²SCAN", "program": "dft", "known_error": "In our tests on 74 crystals, 83 quadrupole couplings of various elements lay typically 10% from the measured ones, and within 25% four times in five, though small ones can be far off."}, "notes": ["The gradients are for atoms at rest. Vzz is the tensor's principal value of largest size. A coupling is the size of eQVzz/h, for the isotope's tabulated quadrupole moment Q (Stone, IAEA, INDC(NDS)-0833, 2021). A site's number counts its element's sites in the structure's order.", "The remaining notes are on the crystal's structure and ground state.", "r²SCAN puts Cu's and Ag's filled d levels too high, so such a compound's gap is typically 1 to 2 eV too narrow, and can close."], "caution": "The crystal's structure or ground state is in some doubt; see the notes after the results.", "values": {"sites": {"Ag": {"Vzz_1e21_V_per_m2": -6.17, "asymmetry": 0.15}, "Mg": {"Vzz_1e21_V_per_m2": 0.89, "asymmetry": 0.23, "Vzz_axis": "along a", "isotope": "25Mg", "quadrupole_coupling_size_MHz": 4.3, "highest_NQR_line_MHz": 1.28}, "F1": {"Vzz_1e21_V_per_m2": -1.98, "asymmetry": 0.59}, "F2": {"Vzz_1e21_V_per_m2": 3.4, "asymmetry": 0.0}}}, "structure": {"cell": {"a": 7.576, "b": 9.608, "c": 3.04}, "sites": [["Ag", "4e", 0.25, 0.25, 0], ["Mg", "2c", 0.5, 0, 0.5], ["F", "4g", 0.3277, 0, 0], ["F", "4j", 0, 0.2948, 0.5]], "relaxed_in": "r²SCAN", "starting_structure": "a calculated one, made by putting other elements into a structure from the Materials Project or the Crystallography Open Database and relaxing it with the learned potential PET-OMat"}, "ground_state": {"method": "r²SCAN", "program": "dft", "energy_above_hull_meV_per_atom": 67, "magnetic_order": "none"}, "notes_on_the_results": {"notes": ["The remaining notes are on the crystal's structure and ground state.", "Another structure of this formula, one from Alexandria in space group I4/mmm, lies 30 meV per atom below the crystal."]}, "run_times": {"this_property": ["r²SCAN single point with electric field gradients (7 atoms, 350 k-points): 9 s on 4 vCPUs (AMD EPYC)."]}}